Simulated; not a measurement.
{"formula": "Cs2WBr2Cl4", "space_group": "I4/mmm", "property": "altermagnetism and spin splitting", "method": {"name": "r²SCAN+U+rVV10 (U = 3 eV on W)", "program": "dft", "known_error": "Its classing of a given order agreed with a second analysis for all 137 antiferromagnets in our tests, so it is as sure as the calculated order and structure."}, "notes": ["The values leave out spin–orbit coupling.", "The remaining notes are on the crystal's structure and ground state.", "The magnetic orders were compared without spin–orbit coupling, which is strong on W, and can change which is lowest.", "r²SCAN+U+rVV10 can choose the wrong magnetic order, or give one to a crystal that really has none."], "caution": "The crystal's structure or ground state is in some doubt; see the notes after the results.", "values": {"is_altermagnet": false, "largest_spin_moment_within_a_sphere_μB": 1.26}, "structure": {"cell": {"a": 7.325, "c": 10.472}, "sites": [["Cs", "4d", 0, 0.5, 0.25], ["W", "2a", 0, 0, 0], ["Br", "4e", 0, 0, 0.2475], ["Cl", "8h", 0.2304, 0.2304, 0]], "relaxed_in": "r²SCAN+U+rVV10 (U = 3 eV on W)", "starting_structure": "a calculated one from the Alexandria database"}, "ground_state": {"method": "r²SCAN+U+rVV10", "program": "dft", "energy_above_hull_meV_per_atom": 0, "magnetic_order": "antiferromagnetic"}, "notes_on_the_results": {"notes": ["In the calculated order, spins are parallel out to 7.33 Å, and opposed in all of the W–W pairs at 7.36 Å and in none at 10.36 Å. The real crystal's pattern can be another.", "It isn't an altermagnet, since a translation takes one spin's atoms to the other's, which makes the two spins' bands the same at every k-point. None of the orders that were searched is one.", "The remaining notes are on the crystal's structure and ground state.", "The gap in r²SCAN+U+rVV10 may be too narrow, but a U on Mo or W can also open a gap in a crystal that is really a metal."]}}